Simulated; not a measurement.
{"formula": "Ti4Mo", "space_group": "I4/m", "property": "orbital make-up of the electronic states", "method": {"name": "r²SCAN, with Löwdin's projections of the states", "program": "our DFT code", "known_error": "In our tests on 61 crystals, our DFT code and VASP agreed within 0.05 eV on a centre and 1 point on a share nine times in ten, but another choice of orbitals often changes a share by 10 to 60% of itself, and typically moves a centre by 0.1 eV, or by 0.3 for an early metal's d and 0.7 for a metal's p."}, "notes": ["Our DFT code projects the states on free atoms' orbitals, made orthogonal by Löwdin's method, and our own script averages over energy, so counts and shares are approximate.", "A shell's centre is the mean energy of the middle 80% of its filled states, over all its element's atoms, and its marks are the means around their 10% and 90% points. Its count includes its share of the bonds, so a formally empty shell has one too.", "Energies are from the Fermi level, and states are counted down to −17 eV. A shell may have gaps between its marks, so its centre is a mean and needn't be a level. Weight in a distant band can pull a mark far out, and the centre too.", "Densities of states are of both spins, and are converged to about 5%, except beside narrow peaks and in dips. Those at the Fermi level are averaged over about 0.1 eV, so beside a steep edge they take in its tail.", "The rest of the states lies in shells that aren't named, such as most elements' outer s, or in no orbital, as between the atoms. Most metals' empty p shells aren't projected on, so their neighbours' counts and shares take in part of that weight."], "caution": "The crystal's structure or ground state is in some doubt; see the notes after the results.", "structure": {"cell": {"a": 7.244, "c": 3.211}, "sites": [["Ti", "8h", 0.2201, 0.4096, 0], ["Mo", "2a", 0, 0, 0]], "relaxed_in": "r²SCAN", "starting_structure": "a calculated one from the Alexandria database"}, "values": {"filled_shells": {"Ti 3d": {"electrons_per_atom": 2.9, "centre_eV": -1.18, "lower_mark_eV": -2.7, "upper_mark_eV": -0.2}, "Mo 4d": {"electrons_per_atom": 5.6, "centre_eV": -1.74, "lower_mark_eV": -3.0, "upper_mark_eV": -0.6}}, "states_at_the_fermi_level_per_eV_per_atom": 1.37, "mean_states_per_eV_per_atom_in_ranges_from_the_fermi_level": {"−1.5 to 0 eV": 1.48, "−0.3 to 0 eV": 1.41, "0 to 0.3 eV": 1.29, "0 to 1.5 eV": 0.98}, "shares_at_the_fermi_level_percent": {"Ti 3d": 76, "Mo 4d": 7, "the rest": 16}, "states_at_the_fermi_level_per_eV_per_atom_of_its_element": {"Ti 3d": 1.31, "Mo 4d": 0.5}}, "ground_state": {"method": "r²SCAN", "program": "our DFT code", "energy_above_hull_meV_per_atom": 28, "magnetic_order": "antiferromagnetic", "kind_of_order_is_decided_in_this_method": false}, "notes_on_the_results": {"notes": ["Within 1.5 eV of the Fermi level the density of states, per eV and atom and averaged over about 0.1 eV, is highest (2.10) at −0.90 eV. It stays above half of that from −1.28 to +0.38 eV. Within 1.5 eV of the Fermi level it is lowest (0.65) at +1.45 eV.", "The remaining notes are on the crystal's structure and ground state.", "The magnetic order is undecided, since the lowest states are too close to rank with confidence. DFT often gives a metal weak moments that the real one lacks, so this one's may not be real.", "In its magnetic order, a distortion strains the crystal by up to 0.5% and shifts atoms by up to 0.01 Å, which is averaged out in the structure that is given."]}, "run_times": {"this_property": ["Our DFT code, r²SCAN single point with density of states (10 atoms, 294 k-points, 1,859-point k-mesh for the density of states, spin-polarised): 79 s on 16 vCPUs (AMD EPYC)."]}}